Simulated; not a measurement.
{"material": "amorphous Hf₅₅La₃₆Ta₉ oxide", "nominal_atomic_percent": {"Hf": 19.2, "La": 12.57, "O": 65.1, "Ta": 3.14}, "how_its_cells_were_made": "The learned potential PET-MAD-S 1.6 cooled 6 melts of about 102 atoms (starting temperature 4100 to 4500 K) at 91 to 99 K/ps, with its pressure corrected to DFT's, to 45% of their starting temperature, and then to 300 K in a few ps. VASP, in r²SCAN+rVV10 without spin, then relaxed each glass's atoms and volume at 0 K. Springs kept the hot anions from pairing. So fast a quench leaves more disorder than a real glass has, and the composition may really crystallise or unmix.", "cell": "Number 3 of 6. One cell's values scatter about the glass's.", "atoms_in_the_cell": {"Hf": 19, "La": 12, "O": 66, "Ta": 4}, "structure": {"method": "A learned potential's quench, last relaxed in r²SCAN+rVV10 by our DFT code.", "cubic_cell_side_angstrom": 11.161, "positions_angstrom": {"Hf": [[6.14, 10.47, 9.28], [10.61, 7.0, 2.75], [6.68, 6.52, 4.59], [3.72, 5.48, 5.87], [3.07, 0.47, 8.83], [5.15, 3.95, 3.55], [5.48, 5.71, 0.11], [4.3, 3.9, 8.81], [2.43, 2.25, 5.59], [7.16, 3.45, 6.52], [10.06, 2.06, 5.67], [3.87, 2.98, 0.78], [9.45, 0.44, 8.6], [3.98, 10.77, 0.7], [10.73, 7.64, 8.34], [9.56, 5.68, 0.02], [0.83, 10.33, 6.93], [1.68, 5.68, 10.95], [7.69, 8.32, 1.58]], "La": [[0.77, 3.84, 8.23], [7.32, 6.77, 8.44], [7.72, 3.23, 9.81], [0.43, 9.46, 0.09], [4.01, 7.77, 2.4], [8.64, 3.59, 2.79], [3.49, 7.78, 9.07], [6.3, 0.63, 3.53], [10.06, 10.66, 3.42], [0.47, 1.86, 0.21], [2.3, 10.91, 3.35], [4.61, 9.61, 6.27]], "O": [[5.84, 5.05, 6.01], [2.57, 5.11, 9.22], [7.52, 9.44, 10.94], [4.55, 4.77, 1.7], [10.3, 0.28, 6.65], [6.88, 5.01, 3.23], [8.94, 3.8, 5.35], [10.77, 5.87, 7.28], [9.92, 8.75, 1.92], [1.64, 0.12, 10.21], [4.66, 10.27, 2.52], [11.13, 4.94, 10.04], [3.59, 0.77, 5.04], [5.95, 7.5, 0.83], [7.79, 1.71, 1.46], [3.33, 2.35, 9.75], [6.6, 10.56, 5.49], [0.44, 0.12, 1.8], [9.73, 0.07, 10.91], [1.85, 6.01, 5.31], [6.41, 2.72, 4.67], [8.02, 4.63, 7.97], [6.65, 8.0, 3.27], [2.61, 9.39, 1.16], [8.77, 6.51, 1.75], [4.97, 0.3, 8.03], [10.75, 7.23, 4.8], [3.17, 3.76, 7.06], [2.06, 3.87, 0.66], [3.47, 6.63, 0.18], [2.69, 9.96, 7.68], [7.87, 10.38, 7.92], [9.43, 3.74, 0.54], [10.53, 2.06, 9.2], [8.57, 2.0, 7.2], [3.4, 3.72, 4.53], [7.68, 0.88, 9.71], [4.6, 6.14, 4.13], [0.85, 1.47, 4.65], [10.82, 9.85, 8.61], [1.8, 1.23, 7.35], [8.5, 6.18, 5.35], [5.13, 5.81, 9.25], [5.87, 0.26, 0.12], [4.99, 2.34, 2.39], [5.9, 3.02, 8.02], [9.02, 8.1, 7.35], [6.58, 7.95, 6.12], [10.49, 5.05, 3.53], [9.02, 9.29, 4.85], [7.47, 5.48, 10.7], [0.8, 9.85, 4.94], [3.17, 8.75, 4.56], [9.12, 1.52, 4.02], [1.15, 7.58, 9.77], [0.17, 6.39, 0.98], [5.73, 8.69, 8.5], [1.35, 7.73, 3.04], [7.84, 10.35, 2.19], [4.09, 10.08, 9.98], [3.79, 7.17, 6.86], [5.34, 3.64, 10.68], [9.42, 7.17, 9.81], [2.94, 1.22, 1.22], [0.2, 3.65, 5.97], [0.95, 8.25, 6.88]], "Ta": [[7.91, 9.32, 6.27], [10.21, 5.37, 5.46], [7.91, 0.14, 0.44], [1.5, 7.83, 5.01]]}}, "density": {"method": "The volume that VASP's r²SCAN+rVV10 gave after the learned potential's quench.", "known_error": "It was 4% from the measured density (root mean square) in 45 oxide glasses and dense films.", "g_per_cm3": 8.17}, "thermal_conductivity": {"method": "Calculated by the harmonic theory of Allen and Feldman, in r²SCAN+rVV10 without spin, by our plane-wave PAW DFT code. That relaxed the cell's atoms again at its volume, to 0.003 eV/Å, and found its force constants by perturbation theory, at 500 eV and Γ. They were interpolated to 4×4×4 wavevectors, with the long-ranged forces of the Born charges. A mode's diffusivity sums its couplings to the others by the heat flux, and we gave that sum's delta function a Gaussian's standard deviation of 1 meV, which is four spacings of the lower half of the modes. The modes have Bose–Einstein statistics, and the structure is frozen at every temperature. Anharmonicity, the long free paths of sound waves, any electrons' heat and a film's interfaces are left out.", "known_error": "It usually reads low, and it failed its check on films. For about 55 bulk oxide glasses at room temperature, it gave a median 0.8 of the measured value, and 0.65 to 1.1 for eight in ten. About a quarter of those were measured as diffusivities, which we multiplied by our own heat capacities. For 19 oxide and nitride films the median was 0.8 too, but that range was 0.5 to 1.6, and it predicted the changes between one laboratory's films no better than assuming none. In–Zn and In–Ga–Zn oxides read 0.45 to 0.75, and no oxide of Hf or Zr could be checked. Other temperatures are nearly unchecked, and the cold values can be much lower still, as Si₃N₄'s was at 100 K.", "cautions": ["Some of these results are doubtful; see the notes after them."], "at_300_k_w_per_m_k": 0.758, "along_x_y_and_z_at_300_k_w_per_m_k": [0.768, 0.751, 0.755], "by_temperature_w_per_m_k": {"100 K": 0.405, "150 K": 0.542, "200 K": 0.641, "250 K": 0.71, "300 K": 0.758, "400 K": 0.816, "500 K": 0.848, "600 K": 0.866}, "notes_on_the_results": {"cautions": ["In this cell, some interpolated modes away from Γ are imaginary, and are left out."]}}, "dielectric_response": {"method": "Perturbation theory in r²SCAN+rVV10 by our DFT code, on a shifted 2×2×2 mesh, with the ions' part from the harmonic modes at Γ. One soft mode can dominate that part in a cell.", "known_error": "These weren't themselves checked against measurements. In 356 oxide cells both constants were a median 2% above those of a method in VASP, whose static constant erred by about 25% against measured oxides. That one was 1.6 to 1.8 times too high for five of nine films with much La or Zr, and only 0.4 to 0.6 of the four highest measured constants, those of Nb₂O₅, SrTa₂O₆, LaLuO₃ and a bismuth borate.", "electronic_dielectric_constant": 4.33, "static_dielectric_constant": 23.2, "mean_born_charges_e": {"Hf": 4.92, "La": 4.27, "O": -2.55, "Ta": 5.86}}, "run_times": ["r²SCAN+rVV10 relaxation, perturbation theory with a field and Allen–Feldman sums in our DFT code (101 atoms): 919 s on 16 vCPUs (AMD EPYC)."]}